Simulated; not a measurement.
{"formula": "Na2Li2PbO4", "space_group": "C2/m", "property": "band gap", "method": {"name": "HSE06, without phonons or spin–orbit coupling, but for the values that name the coupling", "program": "dft", "known_error": "In our tests on 150 semiconductors to which it gave 1 to 4 eV, HSE06 missed the measured gap by 0.3 eV on average, and was up to about 1 eV too narrow in ionic ones."}, "notes": ["HSE06's band edges were sought on its k-mesh, at points where the ground state's bands lie at or near their edges, and where its own levels pointed to a narrower gap. So a place that symmetry doesn't fix is usually taken from those bands, and is only rough.", "The change that spin–orbit coupling makes to the gap is from HSE06 made self-consistent with it.", "Coordinates of k are in the reciprocal axes of the conventional cell."], "structure": {"cell": {"a": 11.058, "b": 3.29, "c": 7.89, "beta": 128.09}, "sites": [["Na", "4i", 0.1764, 0, 0.7848], ["Li", "4i", 0.3428, 0, 0.6179], ["Pb", "2a", 0, 0, 0], ["O", "4i", 0.2199, 0, 0.3109], ["O", "4i", 0.4348, 0, 0.1239]], "relaxed_in": "r²SCAN", "starting_structure": "a calculated one from the Alexandria database"}, "values": {"band_gap_eV": 2.88, "gap_type": "indirect", "valence_top_at": "near k = (0.15, 0.21, 0.12)", "conduction_bottom_at": "Γ", "least_direct_gap_eV": 3.02, "least_direct_gap_at": "Γ", "band_gap_with_spin_orbit_eV": 2.88, "least_direct_gap_with_spin_orbit_eV": 3.02}, "ground_state": {"method": "r²SCAN", "program": "dft", "energy_above_hull_meV_per_atom": 28, "band_gap_eV": 1.92, "band_gap_with_spin_orbit_eV": 1.93, "magnetic_order": "none"}, "run_times": {"this_property": ["HSE06 single point with band energies, 2 runs (9 atoms): 9 s (45 k-points, bands at 2 k-points) and 15 s (81 k-points, bands at 6 k-points) on 16 vCPUs (Intel Xeon).", "HSE06+SOC single point with band energies (9 atoms, 45 k-points, bands at 2 k-points): 57 s on 16 vCPUs (Intel Xeon).", "Together these used 22 vCPU-minutes."]}}